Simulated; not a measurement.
{"formula": "TiSi2O6", "space_group": "C2/c", "property": "infrared spectrum", "method": {"name": "r²SCAN, from the harmonic vibrations at Γ and the Born charges", "program": "dft", "known_error": "In our tests of r²SCAN on 200 measured infrared and Raman lines of 41 crystals, half of the frequencies were within 1.6% and nine in ten within 7%, soft ones worst, but no intensity was compared with a measurement."}, "notes": ["By symmetry, the optical modes are 13Ag + 14Bg, seen in Raman spectra alone; and 12Au + 12Bu, seen in infrared spectra alone.", "Only a few kinds of bond are examined in naming a mode's motion, so it may also stretch others.", "The lines are at their harmonic, transverse frequencies. Stability away from Γ wasn't calculated. Intensities are areas, averaged over directions and for a mole of the formula as it's written. A relative one has the largest as 100, and is null where symmetry forbids the line. Brackets give the direction of the field that is absorbed. Only the main shares of the kinetic energy are given.", "The remaining notes are on the crystal's structure and ground state.", "In a wide-gap oxide of Ti, V, Nb, Ta, Mo or W, the gap in r²SCAN is typically 0 to 15% below the measured edge of absorption, by our tests."], "caution": "Some of these results are doubtful; see the notes after them.", "structure": {"cell": {"a": 9.615, "b": 8.729, "c": 5.312, "beta": 109.93}, "sites": [["Ti", "4e", 0, 0.1083, 0.25], ["Si", "8f", 0.2017, 0.4164, 0.2499], ["O", "8f", 0.1166, 0.0697, 0.6332], ["O", "8f", 0.1397, 0.2422, 0.2226], ["O", "8f", 0.1419, 0.4931, 0.9574]], "relaxed_in": "r²SCAN", "starting_structure": "a calculated one from the Materials Project"}, "values": {"infrared_active_lines": 24, "strongest_line_cm-1": 821, "its_intensity_km_per_mol": 2101, "total_intensity_km_per_mol": 10515, "highest_polar_longitudinal_frequency_cm-1": 1198, "lines": [{"frequency_cm-1": 114, "symmetry": "Bu (⊥ b)", "relative_intensity": 0, "raman_active": false, "kinetic_energy": "O 86%"}, {"frequency_cm-1": 119, "symmetry": "Bg", "relative_intensity": null, "raman_active": true, "kinetic_energy": "O 62%, Si 34%"}, {"frequency_cm-1": 126, "symmetry": "Ag", "relative_intensity": null, "raman_active": true, "kinetic_energy": "O 80%, Si 20%"}, {"frequency_cm-1": 178, "symmetry": "Ag", "relative_intensity": null, "raman_active": true, "kinetic_energy": "O 71%, Si 28%"}, {"frequency_cm-1": 189, "symmetry": "Bg", "relative_intensity": null, "raman_active": true, "kinetic_energy": "Ti 59%, O 34%"}, {"frequency_cm-1": 210, "symmetry": "Ag", "relative_intensity": null, "raman_active": true, "kinetic_energy": "O 53%, Si 35%"}, {"frequency_cm-1": 223, "symmetry": "Au (∥ b)", "relative_intensity": 2, "raman_active": false, "kinetic_energy": "O 63%, Ti 23%"}, {"frequency_cm-1": 234, "symmetry": "Bu (⊥ b)", "relative_intensity": 0, "raman_active": false, "kinetic_energy": "O 84%"}, {"frequency_cm-1": 254, "symmetry": "Ag", "relative_intensity": null, "raman_active": true, "kinetic_energy": "Ti 55%, O 30%, Si 15%"}, {"frequency_cm-1": 254, "symmetry": "Bu (⊥ b)", "relative_intensity": 8, "raman_active": false, "kinetic_energy": "Ti 46%, O 33%, Si 20%"}, {"frequency_cm-1": 261, "symmetry": "Bg", "relative_intensity": null, "raman_active": true, "kinetic_energy": "O 65%, Ti 32%"}, {"frequency_cm-1": 268, "symmetry": "Au (∥ b)", "relative_intensity": 0, "raman_active": false, "kinetic_energy": "O 86%"}, {"frequency_cm-1": 276, "symmetry": "Bg", "relative_intensity": null, "raman_active": true, "kinetic_energy": "O 80%"}, {"frequency_cm-1": 295, "symmetry": "Bu (⊥ b)", "relative_intensity": 23, "raman_active": false, "kinetic_energy": "O 64%, Si 19%, Ti 17%"}, {"frequency_cm-1": 304, "symmetry": "Au (∥ b)", "relative_intensity": 0, "raman_active": false, "kinetic_energy": "O 91%"}, {"frequency_cm-1": 304, "symmetry": "Bg", "relative_intensity": null, "raman_active": true, "kinetic_energy": "O 52%, Ti 27%, Si 21%"}, {"frequency_cm-1": 345, "symmetry": "Bg", "relative_intensity": null, "raman_active": true, "kinetic_energy": "O 85%"}, {"frequency_cm-1": 355, "symmetry": "Ag", "relative_intensity": null, "raman_active": true, "kinetic_energy": "O 90%"}, {"frequency_cm-1": 355, "symmetry": "Bg", "relative_intensity": null, "raman_active": true, "kinetic_energy": "O 79%"}, {"frequency_cm-1": 355, "symmetry": "Bu (⊥ b)", "relative_intensity": 7, "raman_active": false, "kinetic_energy": "O 78%"}, {"frequency_cm-1": 383, "symmetry": "Ag", "relative_intensity": null, "raman_active": true, "kinetic_energy": "O 91%"}, {"frequency_cm-1": 385, "symmetry": "Au (∥ b)", "relative_intensity": 1, "raman_active": false, "kinetic_energy": "O 68%, Si 30%"}, {"frequency_cm-1": 391, "symmetry": "Ag", "relative_intensity": null, "raman_active": true, "kinetic_energy": "O 81%"}, {"frequency_cm-1": 405, "symmetry": "Au (∥ b)", "relative_intensity": 36, "raman_active": false, "kinetic_energy": "O 81%"}, {"frequency_cm-1": 411, "symmetry": "Bu (⊥ b)", "relative_intensity": 9, "raman_active": false, "kinetic_energy": "O 79%, Ti 15%"}, {"frequency_cm-1": 449, "symmetry": "Bu (⊥ b)", "relative_intensity": 62, "raman_active": false, "kinetic_energy": "O 76%"}, {"frequency_cm-1": 465, "symmetry": "Au (∥ b)", "relative_intensity": 9, "raman_active": false, "kinetic_energy": "O 75%, Si 19%"}, {"frequency_cm-1": 488, "symmetry": "Bg", "relative_intensity": null, "raman_active": true, "kinetic_energy": "O 60%, Ti 20%, Si 20%"}, {"frequency_cm-1": 497, "symmetry": "Ag", "relative_intensity": null, "raman_active": true, "kinetic_energy": "O 86%"}, {"frequency_cm-1": 521, "symmetry": "Au (∥ b)", "relative_intensity": 3, "raman_active": false, "kinetic_energy": "O 57%, Si 22%, Ti 21%"}, {"frequency_cm-1": 533, "symmetry": "Bg", "relative_intensity": null, "raman_active": true, "kinetic_energy": "O 79%"}, {"frequency_cm-1": 579, "symmetry": "Au (∥ b)", "relative_intensity": 20, "raman_active": false, "kinetic_energy": "O 80%, Si 19%"}, {"frequency_cm-1": 606, "symmetry": "Ag", "relative_intensity": null, "raman_active": true, "kinetic_energy": "O 45%, Si 35%, Ti 20%"}, {"frequency_cm-1": 623, "symmetry": "Bg", "relative_intensity": null, "raman_active": true, "kinetic_energy": "O 52%, Si 27%, Ti 21%"}, {"frequency_cm-1": 644, "symmetry": "Bu (⊥ b)", "relative_intensity": 7, "raman_active": false, "kinetic_energy": "O 51%, Ti 30%, Si 19%"}, {"frequency_cm-1": 656, "symmetry": "Bu (⊥ b)", "relative_intensity": 27, "raman_active": false, "kinetic_energy": "Si 50%, O 46%"}, {"frequency_cm-1": 704, "symmetry": "Ag", "relative_intensity": null, "raman_active": true, "kinetic_energy": "O 57%, Si 42%"}, {"frequency_cm-1": 818, "symmetry": "Au (∥ b)", "relative_intensity": 0, "raman_active": false, "kinetic_energy": "Si 80%, O 20%", "motion": "stretches Si–O"}, {"frequency_cm-1": 821, "symmetry": "Bu (⊥ b)", "relative_intensity": 100, "raman_active": false, "kinetic_energy": "O 57%, Si 43%", "motion": "stretches Si–O"}, {"frequency_cm-1": 822, "symmetry": "Bg", "relative_intensity": null, "raman_active": true, "kinetic_energy": "Si 80%, O 20%", "motion": "stretches Si–O"}, {"frequency_cm-1": 830, "symmetry": "Au (∥ b)", "relative_intensity": 1, "raman_active": false, "kinetic_energy": "O 66%, Si 33%", "motion": "stretches Si–O"}, {"frequency_cm-1": 858, "symmetry": "Bg", "relative_intensity": null, "raman_active": true, "kinetic_energy": "O 71%, Si 28%", "motion": "stretches Si–O"}, {"frequency_cm-1": 888, "symmetry": "Ag", "relative_intensity": null, "raman_active": true, "kinetic_energy": "O 66%, Si 34%", "motion": "stretches Si–O"}, {"frequency_cm-1": 909, "symmetry": "Bg", "relative_intensity": null, "raman_active": true, "kinetic_energy": "O 73%, Si 27%", "motion": "stretches Si–O"}, {"frequency_cm-1": 958, "symmetry": "Bu (⊥ b)", "relative_intensity": 18, "raman_active": false, "kinetic_energy": "O 75%, Si 24%", "motion": "stretches Si–O"}, {"frequency_cm-1": 977, "symmetry": "Au (∥ b)", "relative_intensity": 85, "raman_active": false, "kinetic_energy": "O 77%, Si 22%", "motion": "stretches Si–O"}, {"frequency_cm-1": 1039, "symmetry": "Ag", "relative_intensity": null, "raman_active": true, "kinetic_energy": "O 77%, Si 22%", "motion": "stretches Si–O"}, {"frequency_cm-1": 1086, "symmetry": "Bu (⊥ b)", "relative_intensity": 65, "raman_active": false, "kinetic_energy": "O 74%, Si 26%", "motion": "stretches Si–O"}, {"frequency_cm-1": 1090, "symmetry": "Ag", "relative_intensity": null, "raman_active": true, "kinetic_energy": "O 74%, Si 26%", "motion": "stretches Si–O"}, {"frequency_cm-1": 1127, "symmetry": "Au (∥ b)", "relative_intensity": 16, "raman_active": false, "kinetic_energy": "O 89%", "motion": "stretches Si–O"}, {"frequency_cm-1": 1133, "symmetry": "Bg", "relative_intensity": null, "raman_active": true, "kinetic_energy": "O 88%", "motion": "stretches Si–O"}]}, "ground_state": {"method": "r²SCAN", "program": "dft", "energy_above_hull_meV_per_atom": 24, "magnetic_order": "none"}, "notes_on_the_results": {"notes": ["The second strongest line, at 977 cm⁻¹, is 85% as strong as the strongest, so a small error could make them change places.", "The Born charges, as means over directions and each element's atoms, are 4.71 for Ti, 3.82 for Si and −2.06 for O. A line's dipole needn't follow from the mean Born charges, since their principal values run from 3.03 to 4.80 for Si and from −4.31 to −0.99 for O."]}, "run_times": {"this_property": ["r²SCAN DFPT Γ-point phonons, permittivity and Born charges with their ground state (18 atoms, 48 k-points, further k-points of its own for the field's response): 4 s on one H100 GPU."]}}